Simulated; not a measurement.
{"formula": "RbKNpBr6", "space_group": "P-31c", "property": "magnetic ordering temperature, exchange couplings and magnons", "method": {"name": "r²SCAN+U (U = 1 eV on Np) fit to collinear orders' energies, with a classical Monte Carlo", "program": "The DFT code and UppASD 6.0.2", "known_error": "Our tests had too few crystals with such spins to give its error."}, "notes": ["These values belong to the calculated collinear order, which may well not be the real one, and another order would have others.", "The couplings are from the energies of collinear orders, with the relaxed crystal held. 9 runs were made, in cells of up to 36 atoms. The k-meshes have 9 to 18 points.", "The remaining notes are on the crystal's structure and ground state.", "The ground state's moments on neptunium are the spins alone, without the orbital moments that spin–orbit coupling brings. The real moments on neptunium, and their order, may be quite different, or they may vanish.", "With spin–orbit coupling a gap in r²SCAN+U is usually too narrow, so it needn't be nearer the real one than the gap without.", "r²SCAN+U can choose the wrong magnetic order, or give one to a crystal that really has none."], "caution": "Some of these results are doubtful; see the notes after them.", "structure": {"cell": {"a": 8.069, "c": 13.509}, "sites": [["Rb", "2b", 0, 0, 0], ["K", "2c", "1/3", "2/3", 0.25], ["Np", "2d", "2/3", "1/3", 0.25], ["Br", "12i", 0.048, 0.3895, 0.6315]], "relaxed_in": "r²SCAN+U (U = 1 eV on Np)", "starting_structure": "a calculated one from the Alexandria database"}, "values": {"curie_temperature_K": null}, "ground_state": {"method": "r²SCAN+U", "program": "dft", "energy_above_hull_meV_per_atom": 29, "magnetic_order": "ferromagnetic", "kind_of_order_is_decided_in_this_method": false}, "notes_on_the_results": {"notes": ["The fit is too poor for any of the figures below to be given as a value. Such a misfit comes from couplings of more than two spins, from orbitals that are filled differently in different orders, or from longer couplings than could be fitted.", "They are fitted to E = −Σ J e·e over pairs of unit vectors, so a positive J favours parallel spins. There are 2 couplings, out to 8.2 Å, which take in those of longer bonds. The fit misses the energies by 0.00 meV per spin, where those energies span 0.03 meV per spin. The spins are Np 3.0 μB, by the orders' net moments. Spin–orbit coupling is left out, and the functional describes the f moments of Np badly, so what follows may be far from the truth.", "No coupling reaches 0.01 meV, so its spins are as good as free, and there are no values.", "The remaining notes are on the crystal's structure and ground state.", "The magnetic order is undecided, since the lowest states are too close to rank with confidence. The spins lie 8.1 Å or more apart and hardly couple, so they would be paramagnetic at all but the lowest temperatures.", "The gap depends on the order: in r²SCAN+U and on the same k-points, another state, with opposed spins and no net moment, has a gap that is 0.12 eV wider."]}, "run_times": {"this_property": ["r²SCAN+U single point, 2 runs (18 atoms, 18 k-points, spin-polarised): 1.8 to 2.5 min each on 4 vCPUs (Intel Xeon).", "r²SCAN+U single point, 7 runs (36 atoms, spin-polarised): from 35 s to 89 s (both of those: 12 k-points) on 16 vCPUs, summing to 5.1 min.", "Together these used 98 vCPU-minutes."]}}